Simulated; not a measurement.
{"material": "amorphous Zr₆₇B₁₉La₁₄", "family": "amorphous metals", "design": {"base": "Zr", "second": "La", "second_percent": 14, "third": "B", "third_percent": 19, "fourth": null, "fourth_percent": 0}, "nominal_atomic_percent": {"B": 19.0, "La": 14.0, "Zr": 67.0}, "method": "One cell of this glass, which learned potentials quenched from the melt and DFT then relaxed. One cell's values scatter about the glass's. So fast a quench leaves more disorder than a real glass has, and the composition may really crystallise or unmix. VASP then calculated the cells in r²SCAN at one k-point, without spin. A cell counts as relaxed if no force is over 0.15 eV/Å. A learned potential proposes how the ions follow a strain, and directions in which it slides are pinned. That can leave one cell's modulus a fifth too high. The moduli are Voigt's averages, an upper bound. Neighbours are counted within the mean of their solid-angle shells (but within 0.4 Å of the sum of their covalent radii for a pair of B or P with B, Si, P or Ge), and their means are over the atoms. The mean bond length averages each kind of bond's median. The formation energy is from the elements' crystals and molecules, whose runs had their own cutoff and k-meshes, with no correction.", "check_against_measurements": {"summary": "Against measurements on amorphous metals, this method's mean error, and its root-mean-square error in a change, were: density 3% high and 9% (31 cases); Young's modulus 9% low and 17% (58 cases, and 2 with no value). Over amorphous materials of all sorts, they were 1% high and 2% for 50 bond lengths, and 1% high and 13% for 53 coordination numbers. No formation energy or thermal conductivity was compared. Magnetisations were compared almost only for alloys rich in Fe, Co and Ni. The spins start parallel, so a dilute alloy can keep a moment here and really be no ferromagnet, as Co₄₅Y₅₅ did, with 0.12 T.", "properties": {"density": {"bar": "missed, with an error in a change of 9%, against a bar of 5.5% and 80% for predicting no change", "least_change_taken_as_resolved": "10%"}, "Young's modulus": {"bar": "missed, with an error in a change of 17% (20% among films), against a bar of 11% and 81% for predicting no change", "least_change_taken_as_resolved": "22%"}}}, "caution": "Some of these results are doubtful; see the notes after them.", "atoms_in_the_cell": {"B": 20, "La": 14, "Zr": 69}, "density_g_per_cm3": 6.315, "mean_coordination": 11.728, "mean_bond_length_angstrom": 3.13, "formation_energy_ev_per_atom": -0.029, "failures": ["It gave no elastic constants. The learned potential, which proposes the ions' moves, kept sliding into other minima."], "structure_from_the_learned_potential": {"cubic_cell_side_angstrom": 13.112, "positions_angstrom": {"B": [[6.985, 10.197, 7.111], [0.156, 9.021, 7.392], [10.165, 5.866, 5.598], [4.721, 2.973, 4.3], [2.492, 9.948, 11.398], [4.221, 12.238, 7.563], [6.056, 9.609, 11.559], [8.454, 11.382, 2.618], [5.278, 10.371, 4.08], [8.481, 1.629, 10.639], [6.781, 8.644, 6.52], [12.047, 3.155, 7.341], [9.671, 1.767, 4.394], [3.572, 0.541, 11.768], [5.481, 4.424, 7.418], [7.993, 0.832, 9.181], [6.569, 11.026, 10.723], [6.201, 2.159, 4.53], [6.963, 3.77, 6.766], [9.694, 6.72, 7.058]], "La": [[12.312, 4.278, 0.384], [12.186, 10.699, 11.633], [12.875, 3.884, 9.869], [13.096, 0.561, 8.675], [2.346, 3.181, 2.175], [2.844, 4.782, 5.119], [0.182, 5.866, 7.19], [3.313, 7.101, 2.436], [0.142, 7.184, 2.744], [11.976, 4.08, 4.377], [0.015, 10.617, 2.742], [9.587, 11.965, 7.025], [11.416, 7.269, 9.686], [3.897, 7.167, 7.673]], "Zr": [[5.767, 4.889, 4.94], [6.196, 0.484, 10.93], [1.457, 8.725, 9.578], [8.864, 9.278, 11.108], [1.678, 8.688, 5.64], [8.422, 7.428, 4.9], [2.433, 12.917, 6.05], [2.576, 12.91, 1.148], [2.009, 9.85, 0.572], [4.808, 5.383, 0.145], [7.897, 0.749, 3.154], [4.895, 2.143, 6.658], [11.798, 10.3, 8.707], [0.489, 7.549, 12.253], [8.99, 8.964, 7.711], [2.049, 5.284, 13.05], [4.148, 3.128, 11.196], [5.044, 1.307, 0.405], [1.733, 10.972, 8.013], [5.66, 12.658, 5.37], [9.882, 6.554, 12.705], [4.198, 10.66, 9.714], [10.583, 12.599, 3.884], [5.29, 9.156, 1.471], [5.782, 11.944, 2.324], [2.265, 5.79, 10.291], [6.099, 3.243, 2.29], [4.427, 11.34, 12.49], [0.547, 0.739, 3.719], [5.372, 5.613, 9.991], [10.205, 6.489, 2.923], [9.014, 4.069, 1.178], [12.969, 0.18, 0.768], [10.276, 9.71, 3.594], [7.042, 6.192, 2.261], [8.243, 8.953, 1.905], [9.836, 4.288, 7.359], [3.172, 3.767, 8.408], [12.712, 11.133, 5.865], [3.858, 0.965, 3.602], [10.138, 11.935, 0.944], [1.556, 1.971, 11.976], [7.145, 6.255, 7.292], [3.069, 10.819, 3.699], [5.383, 8.027, 4.578], [6.42, 8.83, 9.187], [7.423, 11.219, 13.081], [3.36, 0.656, 9.253], [8.042, 1.584, 6.378], [6.534, 12.151, 8.332], [7.026, 3.096, 9.073], [4.592, 10.104, 6.554], [8.289, 1.233, 13.09], [9.022, 12.29, 10.621], [11.468, 8.083, 5.935], [1.138, 2.642, 6.286], [10.197, 1.778, 8.861], [7.521, 10.489, 4.742], [8.558, 3.926, 4.36], [9.732, 3.793, 11.156], [1.644, 12.159, 11.249], [10.747, 1.834, 2.194], [3.894, 8.085, 11.76], [11.061, 8.945, 0.598], [6.942, 7.418, 12.413], [8.547, 6.331, 9.715], [11.443, 1.383, 5.955], [11.318, 1.248, 11.752], [6.99, 3.889, 12.118]]}}, "structure_relaxed_by_dft": {"cubic_cell_side_angstrom": 13.052, "positions_angstrom": {"B": [[6.911, 10.014, 7.218], [0.16, 8.905, 7.344], [9.85, 5.764, 5.539], [4.733, 2.7, 4.356], [2.608, 9.825, 11.305], [4.129, 12.156, 7.526], [6.023, 9.526, 11.527], [8.436, 11.371, 2.822], [5.164, 10.764, 4.326], [8.368, 1.722, 10.613], [6.687, 8.565, 6.405], [12.145, 3.055, 7.338], [9.7, 1.919, 4.573], [3.538, 0.518, 11.787], [5.416, 4.426, 7.267], [7.981, 0.838, 9.115], [6.525, 10.943, 10.62], [6.426, 2.537, 4.866], [6.796, 3.573, 6.381], [9.683, 6.595, 7.082]], "La": [[12.278, 4.274, 0.451], [11.894, 10.837, 11.632], [12.654, 4.016, 9.923], [0.001, 0.516, 8.768], [2.526, 3.221, 2.132], [2.726, 4.726, 5.303], [0.271, 5.781, 7.293], [3.196, 6.94, 2.725], [13.037, 7.362, 2.571], [12.054, 4.139, 4.384], [12.975, 10.798, 2.549], [9.569, 11.854, 7.359], [11.333, 7.328, 9.634], [4.006, 7.064, 7.543]], "Zr": [[5.513, 4.875, 4.751], [6.115, 0.552, 10.841], [1.553, 8.687, 9.454], [8.827, 9.263, 10.903], [1.603, 8.701, 5.538], [8.316, 7.541, 4.776], [2.297, 12.647, 5.907], [2.393, 12.912, 1.032], [2.115, 9.615, 0.547], [4.977, 5.445, 0.227], [7.863, 0.803, 3.309], [4.79, 2.14, 6.733], [11.801, 10.176, 8.788], [0.436, 7.572, 12.07], [9.002, 8.872, 7.518], [2.227, 5.574, 13.043], [4.074, 3.192, 11.405], [5.069, 1.173, 0.493], [1.741, 10.926, 7.914], [5.521, 12.902, 5.382], [10.028, 6.549, 12.633], [4.209, 10.577, 9.594], [10.374, 12.54, 4.08], [5.332, 8.84, 1.026], [5.943, 11.599, 2.292], [2.328, 5.752, 10.281], [6.131, 3.14, 2.351], [4.442, 11.307, 12.414], [0.545, 0.834, 3.631], [5.516, 5.449, 9.83], [10.134, 6.464, 2.864], [8.974, 4.112, 1.088], [12.791, 0.452, 0.631], [10.277, 9.717, 3.72], [7.064, 6.149, 2.269], [8.154, 9.006, 1.974], [9.932, 4.14, 7.263], [3.086, 3.7, 8.499], [12.519, 10.942, 5.855], [3.743, 0.721, 3.506], [9.998, 11.991, 1.119], [1.557, 1.944, 11.701], [7.28, 6.026, 6.944], [3.033, 10.656, 3.451], [5.4, 8.363, 4.252], [6.434, 8.708, 9.196], [7.455, 11.073, 12.92], [3.317, 0.601, 9.238], [8.074, 1.425, 6.449], [6.481, 12.081, 8.274], [7.077, 3.086, 8.86], [4.543, 10.045, 6.563], [8.191, 1.224, 0.063], [8.878, 12.306, 10.642], [11.412, 7.794, 5.865], [1.274, 2.464, 6.244], [10.186, 1.789, 8.892], [7.471, 10.668, 4.971], [8.463, 3.967, 4.347], [9.592, 3.917, 10.961], [1.643, 11.976, 11.19], [10.62, 1.897, 2.361], [4.013, 7.94, 11.578], [10.812, 8.991, 0.482], [7.139, 7.132, 12.25], [8.539, 6.306, 9.479], [11.544, 1.262, 5.973], [11.056, 1.471, 11.798], [6.937, 3.714, 12.029]]}}, "notes_on_the_results": {"known_limit": "This method's moduli of metallic glasses are probably too high for r²SCAN, because DFT's stresses are taken along the ions' moves that a learned potential proposes. "}, "run_times": ["melt and quench on the learned potential PET-MAD-S 1.6 (with VASP's single points, to correct its pressure), 6 runs (97 to 103 atoms): 8,235 to 8,958 s each on 4 vCPUs (AMD EPYC).", "r²SCAN relaxation in VASP, 6 runs (97 to 103 atoms): 2,546 to 6,925 s each on 16 vCPUs (AMD EPYC, Intel Xeon).", "r²SCAN elastic constants in VASP, 4 runs (97 to 103 atoms): 3,518 to 4,146 s each on 16 vCPUs (AMD EPYC, Intel Xeon).", "r²SCAN elastic constants in VASP, with no result, 2 runs: 586 to 762 s each on 16 vCPUs (AMD EPYC, Intel Xeon)."]}